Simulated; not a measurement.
{"formula": "ScMnRh6", "space_group": "P4/mmm", "property": "orbital make-up of the electronic states", "method": {"name": "r²SCAN, with Löwdin's projections of the states", "program": "our DFT code", "known_error": "In our tests on 61 crystals, our DFT code and VASP agreed within 0.05 eV on a centre and 1 point on a share nine times in ten, but another choice of orbitals often changes a share by 10 to 60% of itself, and typically moves a centre by 0.1 eV, or by 0.3 for an early metal's d and 0.7 for a metal's p."}, "notes": ["Our DFT code projects the states on free atoms' orbitals, made orthogonal by Löwdin's method, and our own script averages over energy, so counts and shares are approximate.", "A shell's centre is the mean energy of the middle 80% of its filled states, over all its element's atoms, and its marks are the means around their 10% and 90% points. Its count includes its share of the bonds, so a formally empty shell has one too.", "Energies are from the Fermi level, and states are counted down to −12 eV, or −17 for Sc 3d. A shell may have gaps between its marks, so its centre is a mean and needn't be a level. Weight in a distant band can pull a mark far out, and the centre too.", "Densities of states are of both spins, and are converged to about 5%, except beside narrow peaks and in dips. Those at the Fermi level are averaged over about 0.1 eV, so beside a steep edge they take in its tail.", "The rest of the states lies in shells that aren't named, such as most elements' outer s, or in no orbital, as between the atoms. Most metals' empty p shells aren't projected on, so their neighbours' counts and shares take in part of that weight.", "The d shell of Sc is wide enough to take in part of the neighbours' states, so its weight in the filled states and at the Fermi level can be too high.", "The remaining notes are on the crystal's structure and ground state.", "r²SCAN can give a metal moments that are too large, or that the real one lacks, and can choose the wrong order."], "structure": {"cell": {"a": 5.453, "c": 3.84}, "sites": [["Sc", "1a", 0, 0, 0], ["Mn", "1c", 0.5, 0.5, 0], ["Rh", "2f", 0, 0.5, 0], ["Rh", "4k", 0.2565, 0.2565, 0.5]], "relaxed_in": "r²SCAN", "starting_structure": "a calculated one from the Alexandria database"}, "values": {"filled_shells": {"Sc 3d": {"electrons_per_atom": 1.8, "centre_eV": -2.55, "lower_mark_eV": -4.7, "upper_mark_eV": -0.6}, "Mn 3d": {"electrons_per_atom": 5.5, "centre_eV": -2.81, "lower_mark_eV": -4.8, "upper_mark_eV": -0.8}, "Rh 4d": {"electrons_per_atom": 8.3, "centre_eV": -2.65, "lower_mark_eV": -4.7, "upper_mark_eV": -0.7}}, "states_at_the_fermi_level_per_eV_per_atom": 0.81, "mean_states_per_eV_per_atom_in_ranges_from_the_fermi_level": {"−1.5 to 0 eV": 1.44, "−0.3 to 0 eV": 0.98, "0 to 0.3 eV": 0.81, "0 to 1.5 eV": 0.7}, "shares_at_the_fermi_level_percent": {"Rh 4d": 77, "Mn 3d": 6, "Sc 3d": 5, "the rest": 12}, "states_at_the_fermi_level_per_eV_per_atom_of_its_element": {"Sc 3d": 0.32, "Mn 3d": 0.38, "Rh 4d": 0.83}}, "ground_state": {"method": "r²SCAN", "program": "our DFT code", "energy_above_hull_meV_per_atom": 24, "magnetic_order": "antiferromagnetic"}, "notes_on_the_results": {"notes": ["Within 1.5 eV of the Fermi level the density of states, per eV and atom and averaged over about 0.1 eV, is highest (2.00) at −1.10 eV. Within 1.5 eV of the Fermi level it is lowest (0.091) at the upper end of that range."]}, "run_times": {"this_property": ["Our DFT code, r²SCAN single point with density of states (16 atoms, 225 k-points, 1,377-point k-mesh for the density of states, spin-polarised): 54 s on 16 vCPUs (AMD EPYC)."]}}